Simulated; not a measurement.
{"formula": "Na2EuO3", "space_group": "C2/c", "property": "magnetic ordering temperature, exchange couplings and magnons", "method": {"name": "r²SCAN+U (U = 5.4 eV on Eu) linear response, with a classical Monte Carlo", "program": "The DFT code and UppASD 6.0.2", "known_error": "Our tests had too few crystals with such spins to give its error."}, "notes": ["The spins are turned slightly, with all the electrons free to relax, and the energy is mapped on E = −Σ J e·e over pairs of unit vectors, so a positive J favours parallel spins.", "The response is on a k-mesh of 300 points, with 252 empty bands and a smearing of 0.1 eV.", "The Curie–Weiss temperature is much rougher than an ordering temperature, and can have the wrong sign where couplings compete.", "An element's sites are numbered as they come in the structure.", "The remaining notes are on the crystal's structure and ground state.", "r²SCAN puts Eu's filled 4f levels too high, which narrows the gap of a compound of divalent Eu or closes it, and its volume can be 5% too small. It also binds trivalent Eu too weakly, by about 0.6 eV for each Eu atom beyond its usual error, in our test against measurement.", "Beside the open 4f shell of trivalent Ce, Eu or Yb, the gap in r²SCAN usually opens at the 4f levels, and was 4 to 8 times too narrow in our tests on five oxides.", "r²SCAN can choose the wrong magnetic order, or give one to a crystal that really has none."], "caution": "The crystal's structure or ground state is in some doubt; see the notes after the results.", "structure": {"cell": {"a": 5.922, "b": 10.259, "c": 11.058, "beta": 100.17}, "sites": [["Na", "4c", 0.25, 0.25, 0], ["Na", "4e", 0, 0.5848, 0.25], ["Na", "8f", 0.2355, 0.4217, 0.5002], ["Eu", "4e", 0, 0.2536, 0.25], ["Eu", "4e", 0, 0.9195, 0.25], ["O", "8f", 0.1027, 0.0821, 0.1408], ["O", "8f", 0.1368, 0.4045, 0.1366], ["O", "8f", 0.1448, 0.2342, 0.6406]], "relaxed_in": "r²SCAN", "starting_structure": "a guess, made by putting other elements into another crystal's structure, and relaxing or resizing it with learned potentials"}, "values": {"curie_temperature_K": null}, "ground_state": {"method": "r²SCAN", "program": "dft", "energy_above_hull_meV_per_atom": 11, "magnetic_order": "ferromagnetic"}, "notes_on_the_results": {"notes": ["None of the figures below is given as a value, since its Eu has the moment of the trivalent ion, whose real orbital moment cancels its spin, so that the real crystal may lack the model's spins on Eu.", "Since this calculation closes the gap, none of the figures below is given as a value.", "In this calculation it is a metal, although the ground state has a gap, so what follows are a metal's couplings and may be far from the insulator's. Its spins are Eu1 5.01 and Eu2 4.98 μB, with what they induce around them. The moments on O1 (0.36 μB), O2 (0.29 μB) and O3 (0.38 μB) count as induced, and not as spins.", "The chief couplings in meV, each with the first atom's number of such neighbours: Eu1–Eu2 +24.4 (3 at 3.42 Å), +0.41 (2 at 5.81 Å), +0.8 (3 at 6.84 Å); Eu1–Eu1 +3.4 (4 at 5.92 Å), +2.1 (2 at 5.92 Å); Eu2–Eu2 +2.8 (6 at 5.92 Å).", "All of one atom's couplings add up to: Eu1 +99.1, Eu2 +98.4 meV. The model fades them out between 7 and 14 Å, and each sum is of the faded ones, though the chief couplings are given whole.", "In the model this order is stable against every small turn, so no spiral, canting or other order lies lower.", "In a classical Monte Carlo (UppASD) it orders at 238 K, against 382 K in mean field. The Curie–Weiss temperature is +382 K.", "Magnons, by UppASD's linear spin-wave theory without anisotropy: their band is 63 meV wide, and the stiffness D of ħω = Dq² is 98 meV Å², the geometric mean of three principal values that run from 31 to 180. That is an exchange stiffness A of 2.4 pJ/m. The higher magnons would be broadened by the electrons' spin flips.", "The remaining notes are on the crystal's structure and ground state.", "Its Eu has a moment of about 6 μB, which marks it as trivalent, or nearly so. The real trivalent ion has no moment in its ground state, since its orbital moment, which is left out here, cancels its spin. r²SCAN also puts its one empty majority-spin 4f level at or just above the Fermi level, which closes any real gap or makes it far too narrow."]}, "run_times": {"this_property": ["r²SCAN+U single point (24 atoms, 48 k-points, spin-polarised, light settings): 12 s on 16 vCPUs (Intel Xeon).", "r²SCAN+U single point with exchange couplings (24 atoms, 300 k-points, spin-polarised): 91 min on 32 vCPUs (Intel Xeon).", "UppASD, classical Heisenberg Monte Carlo temperature scan with the model's ground state and spin waves (4 spins and 282 couplings per cell, supercells of some thousands of spins): 33 s on 16 vCPUs (AMD EPYC).", "Together these used 49 vCPU-hours."]}}